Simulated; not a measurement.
{"formula": "Bi3O4Cl", "space_group": "C2/c", "property": "relaxed structure and ground state", "method": {"name": "r²SCAN+D4", "program": "dft", "in_general": "The crystal is relaxed with density functional theory in a plane-wave PAW code, using r²SCAN+D4, with spin. That is r²SCAN, a meta-GGA functional, with the D4 correction for dispersion forces. DFT starts from a learned potential's guess (PET-MAD or PET-OMat) where that lies near the starting structure, and from the starting structure too where the guess goes far. A few collinear magnetic orders are tried wherever a moment survives, and the relaxation keeps the starting symmetry unless such an order lowers it. All this is at 0 K, for perfectly ordered crystals, without zero-point energy, spin–orbit coupling or a Hubbard U. D4 adds an attraction between pairs of atoms, whose strength goes by their elements, their numbers of neighbours and their estimated charges, and a term for triples. For many elements the pairs' strength can change abruptly with the number of neighbours, which put steps of up to 40 meV per atom in the energies of their measured crystals as we scaled the cells. Such steps turned up with Be, Na, Mg, K, Ca, Cr, Mn, Fe, Co, Ni, Rb, Sr, Tc, Ru, Pd, In, Sn, Cs, Ba, Eu, Re, Os, Tl and Pb, though seldom with some of them. Smaller ones, of up to about 7 meV per atom, also turned up with some of the other elements, most often Mo and W.", "caveats": ["Spin–orbit coupling, which is left out, may narrow this gap. In our tests on 266 insulators with bismuth, pooled over methods from PBE and r²SCAN to hybrids and G₀W₀, it took 0.45 eV off the gap in the median, and up to 1.7."]}, "structure": {"cell": {"a": 19.303, "b": 5.663, "c": 5.697, "beta": 105.81}, "sites": [["Bi", "4e", 0, 0.7077, 0.25], ["Bi", "8f", 0.1462, 0.2077, 0.4344], ["O", "8f", 0.0656, 0.4338, 0.4859], ["O", "8f", 0.0928, 0.0386, 0.1057], ["Cl", "4c", 0.25, 0.25, 0]], "relaxed_in": "r²SCAN+D4", "starting_structure": "a measured one from the Crystallography Open Database", "before_relaxation": {"space_group": "C2/c", "cell": {"a": 19.281, "b": 5.648, "c": 5.695, "beta": 105.65}, "sites": [["Bi", "4e", 0, 0.7075, 0.25], ["Bi", "8f", 0.1466, 0.2078, 0.4332], ["O", "8f", 0.0651, 0.4337, 0.4794], ["O", "8f", 0.0931, 0.0381, 0.1074], ["Cl", "4c", 0.25, 0.25, 0]]}}, "values": {"volume_Å3_per_atom": 18.72, "density_g_per_cm3": 8.05, "formation_energy_eV_per_atom": -1.401, "band_gap_eV": 2.97, "least_direct_gap_eV": 3.04, "magnetic_order": "none"}, "measured": ["Measured at an unlisted temperature: a = 19.281 Å, b = 5.648 Å, c = 5.695 Å and β = 105.65° (Zeitschrift für Kristallographie - New Crystal Structures 213, 695, 1998; COD 8101670). The relaxed volume is 0.3% larger. In the measured cell, the relaxed fractional coordinates put every atom within 0.04 Å of its measured place."], "notes_on_the_results": {"notes": ["Relaxed Bi₃O₄Cl: space group C2/c, 16 atoms in the primitive cell, 18.72 Å³ per atom, 8.05 g/cm³", "Neighbours: Bi1 has 8 O (4 at 2.21 to 2.36 and 4 at 2.72 to 2.86 Å). Bi2 has 3 O (1 at 2.10, 1 at 2.11 and 1 at 2.12 Å) and 4 Cl at 3.23 to 3.63 Å [distorted BiO₃ trigonal pyramid; 1 more O at 3.30 Å]. O1 has 3 Bi (1 at 2.10, 1 at 2.21 and 1 at 2.36 Å). O2 has 4 Bi (2 at 2.11 to 2.12 and 2 at 2.72 to 2.86 Å, the nearest two 122° apart). Cl has 8 Bi at 3.23 to 3.63 Å. The shortest Bi–Bi distance is 3.69 Å.", "Formation energy: −1.401 eV per atom, from rhombohedral Bi (space group R-3m), O₂ molecules and Cl₂ molecules.", "Magnetism: no moments survive from a start with parallel spins.", "Band gap (r²SCAN+D4): 2.97 eV, indirect, from the zone-boundary point k = (0.5, 0.5, 0) to the zone-boundary point k = (1, 0, 0). The least direct gap is 3.04 eV, at the zone-boundary point k = (1, 0, 0). Spin–orbit coupling, which is left out, may narrow this gap. In our tests on 266 insulators with bismuth, pooled over methods from PBE and r²SCAN to hybrids and G₀W₀, it took 0.45 eV off the gap in the median, and up to 1.7. Here k is in the reciprocal axes of the conventional cell."]}, "run_times": {"this_calculation": ["r²SCAN+D4 single point (16 atoms, 36 k-points, spin-polarised): 16 s on 4 vCPUs (AMD EPYC).", "r²SCAN+D4 relaxation, 2 runs (16 atoms): 13 s (36 k-points, 8 steps) and 19 s (128 k-points, 2 steps) on 16 vCPUs (AMD EPYC).", "r²SCAN+D4 single point with band energies (16 atoms, 36 k-points, bands at 85 k-points): 17 s on 16 vCPUs (AMD EPYC).", "r²SCAN+D4 single point with band energies, 2 runs (16 atoms, 36 k-points): 7 s (bands at 15 k-points) and 9 s (bands at 27 k-points) on 4 vCPUs (AMD EPYC).", "Together these used 15 vCPU-minutes."]}}